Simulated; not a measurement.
{"formula": "Ge3Se2S", "space_group": "C2/m", "property": "orbital make-up of the electronic states", "method": {"name": "r²SCAN, with Löwdin's projections of the states", "program": "our DFT code", "known_error": "In our tests on 61 crystals, our DFT code and VASP agreed within 0.05 eV on a centre and 1 point on a share nine times in ten, but another choice of orbitals often changes a share by 10 to 60% of itself, and typically moves a centre by 0.1 eV, or by 0.3 for an early metal's d and 0.7 for a metal's p."}, "notes": ["Our DFT code projects the states on free atoms' orbitals, made orthogonal by Löwdin's method, and our own script averages over energy, so counts and shares are approximate.", "A shell's centre is the mean energy of the middle 80% of its filled states, over all its element's atoms, and its marks are the means around their 10% and 90% points. Its count includes its share of the bonds, so a formally empty shell has one too.", "Energies are from the Fermi level, and states are counted down to −17 eV. A shell may have gaps between its marks, so its centre is a mean and needn't be a level. Weight in a distant band can pull a mark far out, and the centre too.", "Densities of states are of both spins, and are converged to about 5%, except beside narrow peaks and in dips. Those at the Fermi level are averaged over about 0.1 eV, so beside a steep edge they take in its tail.", "The rest of the states lies in shells that aren't named, such as most elements' outer s, or in no orbital, as between the atoms.", "These states are calculated without spin–orbit coupling, which would split Se 4p."], "caution": "The crystal's structure or ground state is in some doubt; see the notes after the results.", "values": {"filled_shells": {"Ge 4s": {"electrons_per_atom": 1.9, "centre_eV": -7.76, "lower_mark_eV": -11.4, "upper_mark_eV": -1.8}, "Ge 4p": {"electrons_per_atom": 1.9, "centre_eV": null, "lower_mark_eV": null, "upper_mark_eV": -2.0}, "Se 4p": {"electrons_per_atom": 4.4, "centre_eV": -4.04, "lower_mark_eV": -8.2, "upper_mark_eV": -1.7}, "S 3p": {"electrons_per_atom": 4.5, "centre_eV": -4.24, "lower_mark_eV": -8.1, "upper_mark_eV": -1.8}}, "states_at_the_fermi_level_per_eV_per_atom": 0.002, "mean_states_per_eV_per_atom_in_ranges_from_the_fermi_level": {"−1.5 to 0 eV": 0.2, "−0.3 to 0 eV": 0.001, "0 to 0.3 eV": 0.029, "0 to 1.5 eV": 0.46}, "shares_at_the_fermi_level_percent": {"Ge 4p": 58, "Se 4p": 9, "Ge 4s": 8, "S 3p": 4, "the rest": 20}, "states_at_the_fermi_level_per_eV_per_atom_of_its_element": {"Ge 4s": 0.0, "Ge 4p": 0.002, "Se 4p": 0.001, "S 3p": 0.001}}, "structure": {"cell": {"a": 6.788, "b": 11.805, "c": 6.798, "beta": 109.53}, "sites": [["Ge", "4i", 0.2469, 0, 0.7544], ["Ge", "8j", 0.2504, 0.1699, 0.2622], ["Se", "2a", 0, 0, 0], ["Se", "2d", 0, 0.5, 0.5], ["Se", "4g", 0, 0.3372, 0], ["S", "4h", 0, 0.172, 0.5]], "relaxed_in": "r²SCAN", "starting_structure": "a calculated one from the Alexandria database"}, "ground_state": {"method": "r²SCAN", "program": "our DFT code", "energy_above_hull_meV_per_atom": 128, "magnetic_order": "none"}, "notes_on_the_results": {"notes": ["Part of Ge 4p lies far down, among the s bands, which pull its lower mark down to −13.9 eV, and can pull its centre too, which comes out at −5.35 eV, so neither is given as a value.", "Within 1.5 eV of the Fermi level the density of states, per eV and atom and averaged over about 0.1 eV, is highest (0.77) at +0.80 eV. Unaveraged, it is under 0.002, as in a gap or a very light band, from about −0.23 to +0.07 eV.", "The remaining notes are on the crystal's structure and ground state.", "The ground state's bands, in r²SCAN, touch or overlap only slightly, and that functional can close a real gap."]}, "run_times": {"this_property": ["Our DFT code, r²SCAN single point with density of states (12 atoms, 294 k-points, 1,440-point k-mesh for the density of states): 46 s on 16 vCPUs (AMD EPYC)."]}}